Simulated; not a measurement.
{"formula": "Pd7SnP2Te2", "space_group": "I4/mmm", "property": "orbital make-up of the electronic states", "method": {"name": "r²SCAN, with Löwdin's projections of the states", "program": "our DFT code", "known_error": "In our tests on 61 crystals, our DFT code and VASP agreed within 0.05 eV on a centre and 1 point on a share nine times in ten, but another choice of orbitals often changes a share by 10 to 60% of itself, and typically moves a centre by 0.1 eV, or by 0.3 for an early metal's d and 0.7 for a metal's p."}, "notes": ["Our DFT code projects the states on free atoms' orbitals, made orthogonal by Löwdin's method, and our own script averages over energy, so counts and shares are approximate.", "A shell's centre is the mean energy of the middle 80% of its filled states, over all its element's atoms, and its marks are the means around their 10% and 90% points. Its count includes its share of the bonds, so a formally empty shell has one too.", "Densities of states are of both spins, and are converged to about 5%, except beside narrow peaks and in dips. Those at the Fermi level are averaged over about 0.1 eV, so beside a steep edge they take in its tail.", "The rest of the states lies in shells that aren't named, such as most elements' outer s, or in no orbital, as between the atoms. Most metals' empty p shells aren't projected on, so their neighbours' counts and shares take in part of that weight.", "These states are calculated without spin–orbit coupling, which would split Sn 5p and Te 5p."], "structure": {"cell": {"a": 3.94, "c": 28.702}, "sites": [["Pd", "2a", 0, 0, 0], ["Pd", "4e", 0, 0, 0.198], ["Pd", "8g", 0, 0.5, 0.0735], ["Sn", "2b", 0, 0, 0.5], ["P", "4e", 0, 0, 0.118], ["Te", "4e", 0, 0, 0.2926]], "relaxed_in": "r²SCAN", "starting_structure": "a calculated one from the Alexandria database"}, "values": {"filled_shells": {"Pd 4d": {"electrons_per_atom": 9.2, "centre_eV": -3.67, "lower_mark_eV": -5.7, "upper_mark_eV": -2.0}, "Sn 5s": {"electrons_per_atom": 1.4, "centre_eV": -7.98, "lower_mark_eV": -9.9, "upper_mark_eV": -1.4}, "Sn 5p": {"electrons_per_atom": 2.6, "centre_eV": -4.36, "lower_mark_eV": -6.4, "upper_mark_eV": -1.0}, "P 3p": {"electrons_per_atom": 3.4, "centre_eV": -4.33, "lower_mark_eV": -6.5, "upper_mark_eV": -1.0}, "Te 5s": {"electrons_per_atom": 1.8, "centre_eV": -11.61, "lower_mark_eV": -12.7, "upper_mark_eV": -6.2}, "Te 5p": {"electrons_per_atom": 4.1, "centre_eV": -3.41, "lower_mark_eV": -5.8, "upper_mark_eV": -0.7}}, "states_at_the_fermi_level_per_eV_per_atom": 0.32, "mean_states_per_eV_per_atom_in_ranges_from_the_fermi_level": {"−1.5 to 0 eV": 0.41, "−0.3 to 0 eV": 0.26, "0 to 0.3 eV": 0.5, "0 to 1.5 eV": 0.48}, "shares_at_the_fermi_level_percent": {"Pd 4d": 39, "Te 5p": 23, "P 3p": 17, "Sn 5p": 10, "Te 5s": 1, "the rest": 9}, "states_at_the_fermi_level_per_eV_per_atom_of_its_element": {"Pd 4d": 0.21, "Sn 5s": 0.012, "Sn 5p": 0.38, "P 3p": 0.33, "Te 5s": 0.015, "Te 5p": 0.44}}, "ground_state": {"method": "r²SCAN", "program": "our DFT code", "energy_above_hull_meV_per_atom": 38, "magnetic_order": "none"}, "notes_on_the_results": {"notes": ["Energies are from the Fermi level, and states are counted down to −12 eV, or −17 for Sn 5s, Sn 5p, P 3p, Te 5s and Te 5p. A shell may have gaps between its marks, so its centre is a mean and needn't be a level. Weight in a distant band can pull a mark far out, and the centre too.", "Within 1.5 eV of the Fermi level the density of states, per eV and atom and averaged over about 0.1 eV, is highest (0.70) at −1.40 eV. Within 1.5 eV of the Fermi level it is lowest (0.25) at −0.20 eV."]}, "run_times": {"this_property": ["Our DFT code, r²SCAN single point with density of states (12 atoms, 9×9×9 k-mesh, 17×17×17 k-mesh for the density of states): 50 s on 16 vCPUs (AMD EPYC)."]}}